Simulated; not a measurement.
{"formula": "Nd3Si2O8Cl", "space_group": "C2/c", "property": "effective masses", "method": {"name": "r²SCAN without spin–orbit coupling or phonons, as the bare bands' conductivity masses, averaged over each edge's carriers at 300 K", "program": "Our DFT code and BoltzTraP2 26.3.1"}, "notes": ["A carrier's mass is the harmonic mean over directions.", "The distance to the next band is the least at one k-point, among the states within 0.1 eV of the edge.", "Real 4f levels, which are left out, can lie within the gap, and then take the place of a band edge.", "The remaining notes are on the crystal's structure and ground state.", "Nd is calculated as trivalent, with its 4f electrons held in the core, so their moment and levels are left out. Its PAW file is pslibrary's, regenerated with an added f projector that was set by agreement with VASP.", "The gap in r²SCAN is usually too narrow, but the 4f levels that are left out, above all Pr's and Tb's, can really lie inside a wide gap, and make the real one narrower still."], "caution": "Some of these results are doubtful; see the notes after them.", "structure": {"cell": {"a": 14.138, "b": 6.423, "c": 8.778, "beta": 98.27}, "sites": [["Nd", "4e", 0, 0.0729, 0.25], ["Nd", "8f", 0.1861, 0.394, 0.672], ["Si", "8f", 0.1583, 0.0536, 0.0259], ["O", "8f", 0.0773, 0.1265, 0.5334], ["O", "8f", 0.1452, 0.2375, 0.1464], ["O", "8f", 0.1541, 0.1127, 0.8458], ["O", "8f", 0.238, 0.4416, 0.419], ["Cl", "4e", 0, 0.5234, 0.25]], "relaxed_in": "r²SCAN", "starting_structure": "a measured one from the Crystallography Open Database"}, "values": {"electron_mass_mₑ": 1.1, "electron_masses_by_direction_mₑ": {"along b": 0.56, "at 8° from the normal to the bc plane": 1.5, "at 8° from c": 2.9}, "electron_density_of_states_mass_mₑ": 1.3, "effective_density_of_conduction_states_at_300_K_per_cm3": 3.6e+19, "conduction_bottom_at": "Γ", "distance_to_the_next_conduction_band_eV": 0.13, "hole_mass_mₑ": 4.5, "hole_masses_by_direction_mₑ": {"at 19° from the normal to the ab plane": 2.9, "along b": 4.5, "at 19° from a": 10}, "hole_density_of_states_mass_mₑ": 6.5, "effective_density_of_valence_states_at_300_K_per_cm3": 4.1e+20, "valence_top_at": "Γ", "distance_to_the_next_valence_band_eV": 0.02}, "ground_state": {"method": "r²SCAN", "program": "our DFT code", "energy_above_hull_meV_per_atom": 0, "magnetic_order_without_4f_moments": "none"}, "notes_on_the_results": {"on_the_method": {"known_error": "We have no test on bands as narrow as its holes', whose masses depend strongly on the functional, and whose real carriers often hop as small polarons."}}, "run_times": {"this_property": ["Our DFT code, r²SCAN single point with band energies, 5 runs (28 atoms, 30 k-points): from 11 s (bands at 50 k-points) to 48 s (bands at 320 k-points) on 16 vCPUs (AMD EPYC), summing to 2.6 min.", "BoltzTraP2, band interpolation and Boltzmann transport (28 atoms, 12 bands, 558 irreducible k-points): 6 s on 4 vCPUs (Intel Xeon).", "Together these used 42 vCPU-minutes."]}}